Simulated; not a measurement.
{"property": "adsorption energy", "adsorbate": "O2", "adsorbate_name": "oxygen", "adsorbate_formula": "O2", "surface": "bare CoSi₂(111), ending in a Si–Co–Si trilayer", "series": ["Adsorption of light diatomic gases on bare CoSi₂(111), ending in a Si–Co–Si trilayer, changing the molecule", "Adsorption of oxidants on bare CoSi₂(111), ending in a Si–Co–Si trilayer, changing the oxidant", "Adsorption of O2 on bare silicides and aluminides, changing the compound"], "definition": "The energy of the slab with one adsorbate, less those of the relaxed clean slab and the free adsorbate, so that a negative one means binding. It has no zero-point, thermal or spin–orbit term.", "method": "Plane-wave PAW DFT, with a dipole correction and Gaussian smearing of 0.2 eV, extrapolated to none. r²SCAN+rVV10 relaxed the slabs at a cutoff of 570 eV with a shifted 3×3 mesh. rev-vdW-DF2, vdW-DF2 and RPBE each relaxed the lowest structure and its references again, with no search of its own (so a looser form may be lower in it) and with the slab scaled to its own lattice, at 510 eV (570 for vdW-DF2). The free adsorbate is in a box, at Γ with 0.01 eV of smearing. The DFT code's cutoffs are the middle of a smooth edge, and its single points have its search for lower electronic states. The slab's runs have no spin, and that with the adsorbate was tested for a magnetic state.", "slab": "The slab was cut from the bulk crystal, with 3 Si–Co–Si trilayers. The lowest is held at the bulk's places. Its cell has 54 Si and 27 Co, and one adsorbate on one side, which is 0.91 per nm².", "search": "The learned potential PET-MAD with D3 and another learned potential proposed poses from 208 starts and 24 further moves. DFT took a few steps in 13 trials, and went on to relax 5. The search was for the whole molecule, and didn't look for its reactions, whose products may lie much lower. Starts were put in contact, so a barrier may lie between the gas and a structure here.", "known_errors": "This sort of face wasn't checked against measurements. On others r²SCAN+rVV10 mostly bound small adsorbates too strongly, with mean errors of 23% for atoms, radicals and CO on bare metals, 31% for other molecules there and 41% on bare conducting compounds. Against the RPA on its own structures, on Cu, Ru, Mo and TiN, r²SCAN+rVV10 bound molecules more strongly by 0.42 eV on average (44%, in 38 cases), and atoms and radicals by 0.45 eV (12%, in 17). rev-vdW-DF2 did so by 21% and 13%. In 70 random cases, two searches that were at least as thorough as this one differed by over 0.05 eV in five (by up to 1.2 eV, or about 50%), and in a sixth only one of them found a minimum with the molecule whole. So a lower structure is missed in a few per cent or more. In 25 cases, 1.3 to 2 times the area moved the energy by 0.02 eV on average (1%), and 0.19 at most. On ten metallic faces two more held layers moved CO's and O's energies by 0.06 eV on average (2%), and by 0.13 at most.", "adsorption_energy_eV": {"r²SCAN+rVV10": -2.2, "rev-vdW-DF2": -2.07, "vdW-DF2": null, "RPBE": -1.67}, "why_null": {"vdW-DF2": "It didn't keep this form in that functional. It is split into O (bonded to the surface's Co and Si) and O (bonded to the surface's Si). Within the adsorbate 1 O–O bond opened. Within the slab 1 Co–Si bond opened."}, "agreement": "The 3 functionals agree on the sign. They span 0.53 eV, or 24% of r²SCAN+rVV10's value.", "lower_product_from_another_start": {"about": "So in r²SCAN+rVV10 the whole adsorbate is at best metastable. The barrier to this wasn't calculated and may be high, and other products may lie lower.", "binding": "It is split into 2 × O (bonded to the surface's Si). Within the adsorbate 1 O–O bond opened. Within the slab 3 Co–Si bonds opened and 4 Co–Si bonds formed.", "energy_from_the_same_zero_eV": {"r²SCAN+rVV10": -6.03, "rev-vdW-DF2": -5.81, "vdW-DF2": -5.92, "RPBE": -4.79}}, "in_r²SCAN+rVV10": {"geometry": {"about": "A bond here is a distance within 0.4 Å of the sum of two covalent radii, or 0.3 Å with H.", "binding": "2 of its O are each bonded to 1 Si of the surface. Within the slab 1 Co–Si bond opened.", "bonds_to_the_surface": {"adsorbate O to surface Si": {"ang": [1.69, 1.71], "bond_index_ICOBI": [0.68, 0.71]}}, "height_of_its_lowest_O_over_the_outermost_Si_ang": 1.82, "its_most_changed_bonds_free_and_adsorbed_ang": {"O–O": [[1.205, 1.496]]}, "largest_move_in_the_slab_but_for_H_ang": {"Si": 1.95}, "shortest_distance_to_its_periodic_images_ang": 10.01}, "parts_of_the_energy_eV": {"straining_the_slab": 1.09, "straining_the_adsorbate": 1.79, "joining_the_two_in_those_shapes": -5.08}, "rVV10's_term_within_the_whole_eV": -0.08, "bader_charges_e": {"net_on_the_adsorbate's_atoms": -1.64, "at_its_closest_bonds_before_and_after": {"adsorbate O": [0.0, -0.83], "surface Si": [0.57, 0.99]}}, "dipole_of_the_free_adsorbate_debye": 0.0, "work_function_clean_and_covered_eV": [5.33, 5.65], "moments_muB": {"free_adsorbate": 2.0, "clean_slab": 0.0, "slab_with_the_adsorbate": 0.0, "of_which_on_the_adsorbate_by_hirshfeld": 0.0}, "vibrations": {"about": "Harmonic and unscaled. The slab is fixed but for atoms bonded to the adsorbate (unless 6.5 or more times as heavy as their partner), so some modes are partly the slab's. The zero-point change is with all of it fixed. The adsorbed list has only modes with over 12% of their kinetic energy on the adsorbate. Modes against the surface are rough, and those under 100 cm⁻¹ aren't listed.", "free_per_cm": [1627], "adsorbed_per_cm": [789, 749, 721, 453, 408, 243, 220, 206, 166, 136], "change_of_zero_point_energy_on_adsorption_eV": 0.06}, "structure": {"about": "In Å, from the slab's nearest atom, with z along the outward normal.", "cell_ang": [[11.259, 0.0, 0.0], [-5.629, 9.75, 0.0], [0.0, 0.0, 25.0]], "adsorbate": ["O 1.84 1.07 1.30", "O 0.57 0.33 1.56"], "nearest_atoms_of_the_slab": ["Si 0.00 0.00 0.00", "Si 2.07 1.19 -0.39", "Co 0.02 1.97 -1.30", "Co 1.71 -0.97 -1.30", "Co 3.81 2.20 -1.25", "Si -1.99 1.18 -0.53", "Si 0.03 -2.31 -0.53", "Co -1.75 -1.01 -1.15", "Si 1.88 3.24 -1.95", "Si 3.75 0.00 -1.95", "Co 0.00 0.00 -4.12"]}}, "as_the_other_functionals_relaxed_it": {"rev-vdW-DF2": {"lattice_longer_by_percent": 0.8, "bond_from_its_O_to_Si_ang": 1.71}, "RPBE": {"lattice_longer_by_percent": 1.6, "bond_from_its_O_to_Si_ang": 1.72}}, "orbital_levels_from_the_vacuum_eV": {"about": "An empty level within 1.2 eV of the vacuum is left out.", "r²SCAN+rVV10": {"free_adsorbate": {"highest_filled": -7.38, "lowest_empty": -3.94}}}, "runs_below": "They are those on the slab with its adsorbate, and any that ran out of memory. The references' had like inputs, and are left out with their warnings. The first steps were stopped after six on purpose, which the DFT code can call a failure.", "run_times": ["relaxations with a learned potential, and not DFT (83 atoms): 22 s on one shared H100.", "search for poses with the learned potential PET-MAD-S 1.6.0 and D3 (83 atoms): 650 s on 16 vCPUs (AMD EPYC).", "run in the DFT code that needed more memory, 7 runs: 279 to 571 s each on 8 vCPUs (AMD EPYC).", "r²SCAN+rVV10 first steps from several poses in the DFT code, 4 runs (83 atoms): 759 to 1,617 s each on 16 vCPUs (AMD EPYC).", "r²SCAN+rVV10 relaxation, 3 runs (83 atoms): 240 to 526 s each on 16 vCPUs (AMD EPYC).", "r²SCAN+rVV10 forces at displaced structures, for vibrations, in the DFT code (83 atoms): 2,653 s on 8 vCPUs (AMD EPYC).", "r²SCAN+rVV10 single point (83 atoms): 543 s on 16 vCPUs (AMD EPYC).", "r²SCAN+rVV10 single point (83 atoms): 335 s on 8 vCPUs (AMD EPYC).", "rev-vdW-DF2 relaxation, 2 runs (83 atoms): 128 to 160 s each on 8 vCPUs (AMD EPYC).", "rev-vdW-DF2 single point, 2 runs (83 atoms): 68 to 71 s each on 8 vCPUs (AMD EPYC).", "vdW-DF2 relaxation, 2 runs (83 atoms): 214 to 665 s each on 8 vCPUs (AMD EPYC).", "vdW-DF2 single point, 2 runs (83 atoms): 69 to 182 s each on 8 vCPUs (AMD EPYC, Intel Xeon).", "RPBE relaxation, 2 runs (83 atoms): 94 to 119 s each on 8 vCPUs (AMD EPYC).", "RPBE single point, 2 runs (83 atoms): 60 to 85 s each on 8 vCPUs (AMD EPYC)."]}